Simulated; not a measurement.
{"formula": "La4Ni3Au", "space_group": "Pmm2", "property": "Mössbauer parameters", "of": {"nucleus": "197Au"}, "method": {"name": "r²SCAN", "program": "dft", "known_error": "Those of linear gold(I) were 11 to 38% too small, and those of square-planar gold(III) up to 1.9 mm/s off, most of all where the measured one is near zero."}, "notes": ["Spin–orbit coupling is left out, which can move the gradients at and beside Au. In our tests it moved some heavy elements' by next to nothing, and Bi's in Bi₂Se₃ by over half.", "The line was fitted to shifts from −1.47 to +2.45 mm/s, so one outside that range may be further off."], "values": {"sites": {"Au": {"isomer_shift_mm_per_s": null, "quadrupole_splitting_mm_per_s": 2.61, "Vzz_1e21_V_per_m2": 24.1, "asymmetry": 0.37, "Vzz_axis": "along a"}}}, "structure": {"cell": {"a": 3.966, "b": 4.622, "c": 10.488}, "sites": [["La", "1a", 0, 0, 0], ["La", "1b", 0, 0.5, 0.2922], ["La", "1c", 0.5, 0, 0.4956], ["La", "1d", 0.5, 0.5, 0.7551], ["Ni", "1a", 0, 0, 0.6992], ["Ni", "1b", 0, 0.5, 0.5612], ["Ni", "1c", 0.5, 0, 0.22], ["Au", "1d", 0.5, 0.5, 0.0623]], "relaxed_in": "r²SCAN", "starting_structure": "a calculated one from the Alexandria database"}, "ground_state": {"method": "r²SCAN", "program": "dft", "energy_above_hull_meV_per_atom": 22, "magnetic_order": "none"}, "notes_on_the_results": {"notes": ["The parameters are for atoms at rest. Velocities are for the γ ray of 77.3 keV. The splitting has the sign of eQVzz, for the ground level's tabulated quadrupole moment Q of +547 mb (Stone, IAEA, INDC(NDS)-0833, 2021).", "At Au the isomer shift comes out as +7.59 mm/s.", "By Löwdin's projections in the DFT code, Au's d orbitals hold 9.54 electrons, and dxy + dx²−y² − (dxz + dyz)/2 − dz² is −0.01, with z along the axis of Vzz. These counts move charge from anions to cations, so they compare only between sites with like neighbours, and to about 0.03 electron. A positive imbalance makes Vzz more positive, but uneven p orbitals, which aren't counted, often outweigh it.", "The isomer shift is against a source in Pt, from the density at the nucleus by a straight line that is fitted to the measured shifts of 12 sites. It misses those by nearly a fifth of their range, so the shift isn't given as a value."]}, "run_times": {"this_property": ["r²SCAN single point with electric field gradients (8 atoms, 2,112 k-points): 39 s on 16 vCPUs (Intel Xeon).", "r²SCAN single point with electric field gradients on a coarser k-mesh as a check (8 atoms, 990 k-points): 3.0 min on 4 vCPUs (Intel Xeon).", "r²SCAN single point (8 atoms, 480 k-points): 88 s on 4 vCPUs (AMD EPYC).", "Together these used 28 vCPU-minutes."]}}